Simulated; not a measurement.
{"material": "amorphous Hf₃₆Ta₃₃Si₃₁ oxide", "family": "amorphous high-κ oxides", "design": {"base": "Ta", "second": "Si", "second_percent": 31, "third": "Hf", "third_percent": 36, "fourth": null, "fourth_percent": 0, "nitrogen": 0}, "nominal_atomic_percent": {"Hf": 11.37, "O": 68.4, "Si": 9.79, "Ta": 10.43}, "method": "One cell of this glass, which learned potentials quenched from the melt and DFT then relaxed. One cell's values scatter about the glass's. Springs kept the hot anions from pairing. So fast a quench leaves more disorder than a real glass has, and the composition may really crystallise or unmix. VASP then calculated the cells in r²SCAN+rVV10 at one k-point, without spin. A cell counts as relaxed if no force is over 0.15 eV/Å. A learned potential proposes how the ions follow a strain or a field, and directions in which it slides are pinned. That can leave one cell's modulus a fifth too high. The moduli are Voigt's averages, an upper bound. Neighbours are counted within 1.32 times the cation's usual distance to its three nearest anions, and their means are over the cations. The mean bond length averages each kind of bond's median. The formation energy is from the elements' crystals and molecules, whose runs had their own cutoff and k-meshes, with no correction. The electrons' responses are plain r²SCAN's. The spectrum is of independent electrons on a finer mesh, with the empty bands raised by HSE06's shift. Tauc's line is fitted where α is 30,000 to 200,000 per cm, and no gap is given where it ends well below the cells' lowest transitions. The index is at 633 nm, from ε∞ in a finite field, with that spectrum's dispersion.", "check_against_measurements": {"summary": "Against measurements on dense films and bulk glasses of oxides and oxynitrides, this method's mean error, and its root-mean-square error in a change, were: density 1% low and 5% (45 cases); Young's modulus 18% low and 21% (29 cases); index 1% high and 3% (34 cases); dielectric constant κ 3% low and 37% (76 cases); Tauc gap 13% low and 23% (31 cases, and 1 with no value). Over amorphous materials of all sorts, they were 1% high and 2% for 50 bond lengths, and 1% high and 13% for 53 coordination numbers. No formation energy or thermal conductivity was compared.", "properties": {"density": {"bar": "met", "least_change_taken_as_resolved": "12%"}, "Young's modulus": {"bar": "missed, with an error in a change of 21% (23% among films), against a bar of 11% and 64% for predicting no change", "least_change_taken_as_resolved": "26%"}, "refractive index": {"bar": "missed, with an error in a change of 4.1% among films, against a bar of 3.5% and 19% for predicting no change", "least_change_taken_as_resolved": "7%"}, "dielectric constant κ": {"bar": "missed, with an error in a change of 37% (45% among films), against a bar of 15% and 90% for predicting no change", "least_change_taken_as_resolved": "57%"}, "Tauc gap": {"bar": "missed, with an error in a change of 23%, against a bar of 9% and 39% for predicting no change", "least_change_taken_as_resolved": "26%"}, "mean bond length": {"bar": "missed, with an error in a change of 2.7% among films, against a bar of 2% and 22% for predicting no change", "least_change_taken_as_resolved": "4%"}, "mean coordination number": {"bar": "missed, with an error in a change of 13% (15% among films), against a bar of 10% and 69% for predicting no change", "least_change_taken_as_resolved": "17%"}}}, "atoms_in_the_cell": {"Hf": 12, "O": 67, "Si": 9, "Ta": 10}, "density_g_per_cm3": 6.633, "youngs_modulus_gpa": 100.522, "mean_coordination": 5.258, "mean_bond_length_angstrom": 1.946, "formation_energy_ev_per_atom": -3.242, "static_dielectric_constant": 12.697, "refractive_index": 1.917, "tauc_gap_ev": 4.869, "bulk_modulus_gpa": 80.547, "shear_modulus_gpa": 38.902, "electronic_dielectric_constant": 3.563, "hse06_gap_between_levels_at_gamma_ev": 4.772, "failures": [], "structure_from_the_learned_potential": {"cubic_cell_side_angstrom": 10.997, "positions_angstrom": {"Hf": [[2.051, 4.288, 8.654], [10.805, 3.614, 5.902], [7.996, 5.168, 6.546], [5.245, 3.015, 7.936], [4.794, 8.464, 6.142], [2.983, 2.68, 5.12], [4.138, 5.563, 2.726], [8.768, 8.209, 5.306], [0.789, 2.107, 2.105], [10.556, 5.388, 0.145], [3.317, 0.571, 0.611], [8.909, 2.943, 3.351]], "O": [[10.822, 6.918, 1.386], [0.326, 4.929, 4.527], [3.585, 4.042, 6.903], [3.822, 10.013, 1.917], [1.599, 1.634, 0.217], [8.381, 9.931, 4.302], [9.12, 6.791, 6.938], [7.856, 7.379, 2.363], [9.245, 3.803, 7.489], [5.02, 10.345, 10.771], [3.261, 8.027, 10.717], [1.194, 4.732, 10.353], [4.241, 3.917, 9.489], [4.474, 7.448, 2.262], [10.69, 2.347, 3.902], [10.767, 10.877, 10.299], [10.91, 8.498, 6.626], [4.855, 1.293, 8.725], [4.7, 10.513, 6.744], [2.773, 10.737, 9.76], [8.508, 4.726, 2.507], [4.078, 4.425, 4.518], [8.361, 6.257, 0.092], [9.845, 9.24, 1.501], [6.901, 10.457, 8.58], [10.159, 7.919, 3.853], [1.27, 10.126, 5.068], [0.928, 10.835, 7.629], [7.357, 0.456, 6.153], [3.393, 0.718, 4.629], [7.709, 10.099, 0.732], [1.284, 8.88, 2.607], [8.737, 9.301, 7.202], [0.766, 4.63, 7.278], [6.161, 4.258, 0.182], [2.069, 0.607, 2.451], [2.103, 3.299, 3.313], [6.652, 8.309, 5.768], [6.01, 4.518, 6.447], [0.806, 8.323, 9.077], [9.124, 3.927, 10.39], [2.316, 2.241, 8.577], [9.888, 1.458, 1.676], [4.274, 6.562, 6.042], [6.285, 7.989, 0.176], [8.978, 8.532, 9.871], [5.782, 10.913, 4.325], [4.476, 2.147, 0.559], [0.274, 4.174, 1.885], [2.488, 8.793, 7.034], [2.169, 5.94, 2.952], [1.339, 2.351, 5.965], [8.016, 6.267, 4.717], [4.56, 8.633, 8.397], [7.685, 1.461, 3.644], [8.764, 3.756, 5.146], [7.059, 3.154, 8.802], [8.413, 1.331, 10.4], [3.794, 4.617, 1.068], [2.793, 6.249, 8.534], [3.74, 8.992, 4.487], [9.061, 0.868, 7.872], [4.885, 2.028, 6.036], [10.868, 2.33, 9.156], [6.096, 5.466, 3.111], [7.211, 5.749, 8.47], [10.241, 6.263, 9.294]], "Si": [[8.033, 10.709, 7.424], [4.8, 0.5, 5.462], [10.791, 8.196, 2.409], [7.393, 0.151, 4.53], [4.532, 5.025, 5.961], [1.168, 4.738, 3.183], [4.627, 3.685, 0.077], [1.109, 9.574, 6.587], [7.624, 5.943, 3.135]], "Ta": [[2.457, 9.986, 3.594], [4.616, 8.581, 0.837], [10.001, 7.845, 8.404], [9.043, 2.443, 8.909], [8.153, 8.235, 0.654], [5.08, 10.469, 8.883], [9.339, 0.108, 0.456], [1.228, 0.874, 9.21], [2.639, 7.992, 8.855], [7.519, 4.932, 10.078]]}}, "structure_relaxed_by_dft": {"cubic_cell_side_angstrom": 10.972, "positions_angstrom": {"Hf": [[2.019, 4.258, 8.635], [10.754, 3.591, 5.881], [7.958, 5.157, 6.521], [5.219, 3.018, 7.928], [4.781, 8.438, 6.147], [2.964, 2.672, 5.121], [4.118, 5.566, 2.736], [8.76, 8.173, 5.289], [0.793, 2.123, 2.086], [10.511, 5.378, 0.153], [3.323, 0.567, 0.617], [8.881, 2.929, 3.323]], "O": [[10.79, 6.928, 1.368], [0.278, 4.931, 4.517], [3.559, 4.025, 6.883], [3.823, 9.994, 1.932], [1.615, 1.633, 0.204], [8.354, 9.883, 4.276], [9.091, 6.765, 6.913], [7.839, 7.367, 2.365], [9.216, 3.805, 7.466], [5.012, 10.323, 10.768], [3.258, 7.984, 10.713], [1.175, 4.719, 10.335], [4.206, 3.906, 9.477], [4.485, 7.445, 2.289], [10.662, 2.354, 3.891], [10.754, 10.872, 10.282], [10.905, 8.444, 6.607], [4.9, 1.291, 8.728], [4.687, 10.489, 6.754], [2.783, 10.7, 9.726], [8.519, 4.727, 2.475], [4.069, 4.399, 4.496], [8.357, 6.252, 0.091], [9.831, 9.249, 1.51], [6.899, 10.402, 8.56], [10.156, 7.895, 3.844], [1.251, 10.1, 5.045], [0.922, 10.8, 7.608], [7.35, 0.445, 6.135], [3.376, 0.709, 4.643], [7.678, 10.081, 0.737], [1.3, 8.87, 2.583], [8.751, 9.282, 7.173], [0.755, 4.617, 7.243], [6.128, 4.28, 0.185], [2.077, 0.632, 2.449], [2.079, 3.303, 3.324], [6.645, 8.286, 5.78], [5.983, 4.513, 6.434], [0.811, 8.294, 9.062], [9.102, 3.921, 10.367], [2.356, 2.217, 8.53], [9.859, 1.484, 1.667], [4.242, 6.547, 6.002], [6.284, 7.958, 0.168], [8.979, 8.532, 9.854], [5.759, 10.882, 4.324], [4.472, 2.149, 0.575], [0.275, 4.182, 1.876], [2.501, 8.771, 7.024], [2.155, 5.954, 2.98], [1.315, 2.328, 5.946], [7.989, 6.243, 4.7], [4.57, 8.579, 8.379], [7.665, 1.439, 3.619], [8.717, 3.738, 5.122], [7.049, 3.177, 8.785], [8.393, 1.335, 10.369], [3.755, 4.62, 1.079], [2.789, 6.207, 8.508], [3.743, 8.985, 4.494], [9.051, 0.878, 7.853], [4.884, 2.026, 6.039], [10.877, 2.357, 9.104], [6.083, 5.424, 3.09], [7.167, 5.766, 8.442], [10.204, 6.227, 9.26]], "Si": [[8.033, 10.682, 7.411], [4.788, 0.5, 5.469], [10.783, 8.193, 2.402], [7.374, 0.134, 4.512], [4.507, 5.009, 5.939], [1.149, 4.748, 3.19], [4.6, 3.691, 0.091], [1.117, 9.541, 6.565], [7.608, 5.921, 3.116]], "Ta": [[2.467, 9.981, 3.587], [4.622, 8.563, 0.845], [9.988, 7.821, 8.375], [9.035, 2.457, 8.893], [8.151, 8.213, 0.652], [5.074, 10.434, 8.87], [9.313, 0.111, 0.463], [1.24, 0.87, 9.182], [2.648, 7.953, 8.848], [7.486, 4.933, 10.038]]}}, "run_times": ["melt and quench on the learned potential PET-MAD-S 1.6 (with VASP's single points, to correct its pressure), 6 runs (98 to 102 atoms): 6,591 to 7,870 s each on 4 vCPUs (AMD EPYC).", "r²SCAN+rVV10 relaxation in VASP, 6 runs (98 to 102 atoms): 286 to 1,588 s each on 16 vCPUs (AMD EPYC, Intel Xeon).", "r²SCAN response to a field in VASP, 4 runs (98 atoms): 1,464 to 3,161 s each on 16 vCPUs (AMD EPYC, Intel Xeon).", "r²SCAN+rVV10 force constants in VASP, 4 runs (98 atoms): 541 to 986 s each on 16 vCPUs (AMD EPYC).", "r²SCAN+rVV10 elastic constants in VASP, 6 runs (98 to 102 atoms): 889 to 1,828 s each on 16 vCPUs (AMD EPYC).", "HSE06 levels in VASP, 4 runs (98 atoms): 165 to 360 s each on 16 vCPUs (AMD EPYC).", "r²SCAN optical spectrum in VASP, 4 runs (98 atoms): 536 to 807 s each on 16 vCPUs (AMD EPYC, Intel Xeon)."]}